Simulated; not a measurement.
{"formula": "VW3Cr2B4", "space_group": "Amm2", "property": "plasma frequency and Fermi velocity", "method": {"name": "r²SCAN", "program": "The DFT code and BoltzTraP2 26.3.1", "known_error": "In our tests on 28 metals, its plasma frequencies missed the measured ones by 13% in the median and were mostly too high, most of all in the magnets Fe and FeSn, at 1.7 and 2.6 times the measured."}, "notes": ["BoltzTraP2 interpolated the bands from 326 irreducible k-points. The sums over the Fermi surface are at 300 K, without spin–orbit coupling. The plasma frequency is Drude's, unscreened. All electrons are taken to have one mean free path λ, which isn't calculated. Correlations that make electrons heavier are left out."], "structure": {"cell": {"a": 3.102, "b": 8.127, "c": 8.148}, "sites": [["V", "2a", 0, 0, 0], ["W", "2a", 0, 0, 0.353], ["W", "4d", 0, 0.1777, 0.6783], ["Cr", "4e", 0.5, 0.2474, 0.9278], ["B", "2b", 0.5, 0, 0.5622], ["B", "2b", 0.5, 0, 0.7973], ["B", "4e", 0.5, 0.1123, 0.1721]], "relaxed_in": "r²SCAN", "starting_structure": "a calculated one, made by putting other elements into a structure from the Materials Project or the Crystallography Open Database and relaxing it with the learned potential PET-OMat"}, "values": {"plasma_frequency_eV": 4.57, "rms_fermi_velocity_1e5_m_per_s": 4.37, "resistivity_times_mean_free_path_1e-16_ohm_m2": 11.3, "lowest_plasma_frequency_eV": 3.94, "highest_plasma_frequency_eV": 4.86, "resistivity_times_mean_free_path_along_best_axis_1e-16_ohm_m2": 10.3, "resistivity_times_mean_free_path_along_worst_axis_1e-16_ohm_m2": 13.8}, "ground_state": {"method": "r²SCAN", "program": "dft", "energy_above_hull_meV_per_atom": 0, "magnetic_order": "none"}, "notes_on_the_results": {"notes": ["The plasma frequency is 4.86 eV along b, 4.84 along c and 3.94 along a, with a root mean square of 4.57. On their own k-mesh, these sums have 0.43 states per eV and atom at the Fermi level.", "The resistivity times λ is 10.3 × 10⁻¹⁶ Ω m² along b, 10.3 along c and 13.8 along a, with a harmonic mean of 11.3."]}, "run_times": {"this_property": ["r²SCAN single point with band energies (10 atoms, 448 k-points, bands at 126 k-points): 25 s on 4 vCPUs (AMD EPYC).", "r²SCAN single point with band energies, 2 runs (10 atoms, 448 k-points): 15 s (bands at 320 k-points) and 16 s (bands at 326 k-points) on 16 vCPUs (AMD EPYC).", "BoltzTraP2, band interpolation and Boltzmann transport, 2 runs (10 atoms, 6 bands): 7 s (126 irreducible k-points) and 7 s (326 irreducible k-points) on 4 vCPUs (Intel Xeon).", "Together these used 11 vCPU-minutes."]}}